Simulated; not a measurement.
{"formula": "Y6SnGe2Se3", "space_group": "C2/m", "property": "plasma frequency and Fermi velocity", "method": {"name": "r²SCAN+rVV10", "program": "The DFT code and BoltzTraP2 26.3.1", "known_error": "In our tests on 28 metals, its plasma frequencies missed the measured ones by 13% in the median and were mostly too high, most of all in the magnets Fe and FeSn, at 1.7 and 2.6 times the measured."}, "notes": ["BoltzTraP2 interpolated the bands from 1453 irreducible k-points. The sums over the Fermi surface are at 300 K, without spin–orbit coupling. The plasma frequency is Drude's, unscreened. All electrons are taken to have one mean free path λ, which isn't calculated. Correlations that make electrons heavier are left out."], "structure": {"cell": {"a": 18.194, "b": 4.141, "c": 8.372, "beta": 103.53}, "sites": [["Y", "4i", 0.1692, 0, 0.0967], ["Y", "4i", 0.1712, 0, 0.5755], ["Y", "4i", 0.496, 0, 0.742], ["Sn", "2a", 0, 0, 0], ["Ge", "4i", 0.3331, 0, 0.6654], ["Se", "2c", 0, 0, 0.5], ["Se", "4i", 0.3339, 0, 0.1676]], "relaxed_in": "r²SCAN+rVV10", "starting_structure": "a calculated one from the Alexandria database"}, "values": {"plasma_frequency_eV": 2.06, "rms_fermi_velocity_1e5_m_per_s": 5.07, "resistivity_times_mean_free_path_1e-16_ohm_m2": 61.9, "lowest_plasma_frequency_eV": 1.92, "highest_plasma_frequency_eV": 2.29, "resistivity_times_mean_free_path_along_best_axis_1e-16_ohm_m2": 53.4, "resistivity_times_mean_free_path_along_worst_axis_1e-16_ohm_m2": 70.6}, "ground_state": {"method": "r²SCAN+rVV10", "program": "dft", "energy_above_hull_meV_per_atom": 46, "magnetic_order": "none"}, "notes_on_the_results": {"notes": ["The plasma frequency is 2.29 eV at 9° from [101], 1.97 along b and 1.92 at 23° from c, with a root mean square of 2.06. On their own k-mesh, these sums have 0.16 states per eV and atom at the Fermi level.", "The resistivity times λ is 53.4 × 10⁻¹⁶ Ω m² at 17° from [101], 64.1 along b and 70.6 at 24° from [10−1], with a harmonic mean of 61.9."]}, "run_times": {"this_property": ["r²SCAN+rVV10 single point with band energies, 7 runs (12 atoms, 160 k-points): from 16 s (bands at 85 k-points) to 66 s (bands at 1,453 k-points) on 16 vCPUs (AMD EPYC), summing to 3.4 min.", "BoltzTraP2, band interpolation and Boltzmann transport, 4 runs (12 atoms, 7 bands): from 4 s (85 irreducible k-points) to 11 s (1,453 irreducible k-points) on 4 vCPUs (AMD EPYC), summing to 24 s.", "Together these used 56 vCPU-minutes."]}}